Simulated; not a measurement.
{"formula": "Mg3Bi2", "space_group": "P-3m1", "property": "relaxed structure and ground state", "method": {"name": "B3LYP", "program": "dft", "in_general": "The crystal is relaxed with density functional theory in a plane-wave PAW code, using B3LYP, a hybrid functional that was fitted to molecules, with a fifth of exact exchange, with spin. DFT starts from a learned potential's guess (PET-MAD or PET-OMat) where that lies near the starting structure, and from the starting structure too where the guess goes far. A few collinear magnetic orders are tried wherever a moment survives, and the relaxation keeps the starting symmetry unless such an order lowers it. All this is at 0 K, for perfectly ordered crystals, without zero-point energy, spin–orbit coupling, a Hubbard U or long-range dispersion forces. Here r²SCAN relaxes each crystal first and searches its magnetic orders. B3LYP then relaxes it again on a coarser k-mesh, and its energy is corrected to the usual mesh by the change that r²SCAN shows between the two. In HSE06, where we tested it, that leaves an error of about 2 meV per atom in an insulator, and up to 20 in a metal. Where both functionals give a crystal no moments and a gap of over 0.15 eV, and r²SCAN shows that the coarser mesh displaces its structure, that is corrected in the same way.", "caveats": ["Spin–orbit coupling, which is left out, may narrow or close this gap. In our tests on 266 insulators with bismuth, pooled over methods from PBE and r²SCAN to hybrids and G₀W₀, it took 0.45 eV off the gap in the median, and up to 1.7."]}, "values": {"volume_Å3_per_atom": 28.85, "density_g_per_cm3": 5.65, "formation_energy_eV_per_atom": -0.395, "band_gap_eV": 0.56, "least_direct_gap_eV": 0.57, "magnetic_order": "none"}, "structure": {"cell": {"a": 4.713, "c": 7.499}, "sites": [["Mg", "1a", 0, 0, 0], ["Mg", "2d", "1/3", "2/3", 0.3706], ["Bi", "2d", "1/3", "2/3", 0.7725]], "relaxed_in": "B3LYP", "starting_structure": "a calculated one from the Materials Project", "before_relaxation": {"space_group": "P-3m1", "cell": {"a": 4.676, "c": 7.407}, "sites": [["Mg", "1a", 0, 0, 0], ["Mg", "2d", "1/3", "2/3", 0.37], ["Bi", "2d", "1/3", "2/3", 0.777]]}}, "notes_on_the_results": {"notes": ["Relaxed Mg₃Bi₂: space group P-3m1, 5 atoms in the primitive cell, 28.85 Å³ per atom, 5.65 g/cm³", "Neighbours: Mg1 has 6 Bi at 3.21 Å [octahedron, angles 86 to 94°]. Mg2 has 4 Bi (3 at 2.92 and 1 at 3.01 Å) and 3 Mg at 3.34 Å. Bi has 7 Mg (3 at 2.92, 1 at 3.01 and 3 at 3.21 Å).", "Formation energy: −0.395 eV per atom, from hcp Mg (space group P6_3/mmc) and rhombohedral Bi (space group R-3m).", "Magnetism: no moments.", "r²SCAN had relaxed the crystal to 27.92 Å³ per atom.", "Band gap (B3LYP): 0.56 eV, indirect, from Γ to a point near k = (0.42, 0, 0.34). The least direct gap is 0.57 eV, at Γ. Spin–orbit coupling, which is left out, may narrow or close this gap. In our tests on 266 insulators with bismuth, pooled over methods from PBE and r²SCAN to hybrids and G₀W₀, it took 0.45 eV off the gap in the median, and up to 1.7. On this structure r²SCAN's gap is 0.22 eV, and its least direct gap is 0.28 eV. Here k is in the reciprocal axes of the conventional cell."]}, "run_times": {"this_calculation": ["r²SCAN single point, 6 runs (5 atoms): from 3 s (108 k-points, light settings) to 5 s (384 k-points) on 4 vCPUs (AMD EPYC), summing to 23 s.", "r²SCAN relaxation (5 atoms, 196 k-points, 4 steps): 6 s on 4 vCPUs (AMD EPYC).", "B3LYP relaxation (5 atoms, 75 k-points, 5 steps): 33 s on 16 vCPUs (Intel Xeon).", "r²SCAN single point with band energies, 4 runs (5 atoms, 240 k-points): from 4 s (bands at 1 k-point) to 7 s (bands at 118 k-points) on 4 vCPUs (AMD EPYC), summing to 22 s.", "B3LYP single point (5 atoms, 144 k-points): 8 s on 16 vCPUs (AMD EPYC).", "B3LYP single point with band energies, 2 runs (5 atoms, 144 k-points): 18 s (bands at 2 k-points) and 21 s (bands at 4 k-points) on 16 vCPUs.", "Together these used 25 vCPU-minutes."]}}